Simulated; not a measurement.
{"formula": "BaMg(CO3)2", "space_group": "R-3c", "property": "point defect", "of": {"defect": "interstitial Ba"}, "method": {"name": "HSE06 supercell at one k-point, with the atoms held where r²SCAN left them after a search in PBEsol, and corrected for its size", "program": "VASP 6.6.1, with our DFT code for the band gap and the permittivities, and pydefect 0.10.1 for the correction"}, "notes": ["Charges from +2 to 0 were calculated, in a supercell of 80 atoms whose images lie 10.0 Å apart. There, at one mean-value k-point, away from Γ, VASP relaxed seven defect structures with PBEsol, and then, with r²SCAN, the best at each charge that the defect held. A relaxation stops, often at its first step in the second functional, once it is predicted to gain under 4 meV more in the first or 8 meV in the second, and that gain is counted. One that runs out of steps may have up to 50 meV left. The size correction (after Kumagai and Oba) uses a static permittivity of 8.6 to 13.8 by axis.", "Only its likeliest places were calculated, so a lower one may have been missed. Only the nearest neighbours are listed, so longer bonds may be left out.", "The remaining notes are on the crystal's structure and ground state.", "The gap in r²SCAN is typically 20 to 30% too narrow, by our tests."], "caution": "Some of these results are doubtful; see the notes after them.", "structure": {"cell": {"a": 5.025, "c": 33.491}, "sites": [["Ba", "6a", 0, 0, 0.25], ["Mg", "6b", 0, 0, 0], ["C", "12c", 0, 0, 0.1306], ["O", "36f", 0.0418, 0.482, 0.2962]], "relaxed_in": "r²SCAN", "starting_structure": "a calculated one from the Materials Project"}, "values": {"host_band_gap_eV": 6.28, "stable_charges": [2, 1, 0], "further_charges_may_be_stable": true, "transition_levels": [{"charges": "+2/+1", "above_valence_band_eV": 4.27, "below_conduction_band_eV": 2.01}, {"charges": "+1/0", "above_valence_band_eV": 4.56, "below_conduction_band_eV": 1.72}]}, "ground_state": {"method": "r²SCAN", "program": "our DFT code", "energy_above_hull_meV_per_atom": 1, "magnetic_order": "none"}, "notes_on_the_results": {"notes": ["VASP then ran HSE06 on three of the defect's structures and on the perfect cell, with the atoms held. Those are the states that were stable in r²SCAN or might become so, and the hybrid hasn't tested any other charge. The valence-band top is the perfect cell's highest level, moved by r²SCAN's step from its k-point to the true top, and the gap of 6.3 eV is HSE06's by our DFT code.", "As the Fermi level rises through the gap, the defect's charge goes from +2 to +1, then 0. (+2/+1) lies 4.27 eV above the valence-band top and 2.01 eV below the conduction-band bottom. (+1/0) lies 4.56 eV above the valence-band top and 1.72 eV below the conduction-band bottom. No negative state was found to be stable in the gap.", "Counting from the valence-band top, the study from r²SCAN's energies, in the same gap, has (+2/+1) at 4.07 eV; (+1/0) at 4.50 eV.", "At a charge of +2, it has 9 O at 2.56 to 2.95 Å and 4 C at 2.65 to 3.03 Å, and one Ba atom has moved 1.6 Å away from it. At a charge of +1, with one unpaired electron and 55% of the atoms' spin on one C, it has 9 O at 2.57 to 2.67 Å and 4 C at 2.61 to 3.01 Å, and one Ba atom has moved 1.2 Å away from it. At a charge of 0, it has 9 O at 2.54 to 2.71 Å and 4 C at 2.69 to 3.03 Å, and one Ba atom has moved 1.2 Å away from it.", "No run was made at a negative charge, since the search stops where PBEsol shows no level of the defect's own for more electrons, so such a state isn't ruled out.", "HSE06 often makes so wide a gap too narrow, by a few tenths of an eV or, in the widest, by over 2 eV, so levels may lie further from one edge or both than is given, and one just inside the true gap may be missed."], "on_the_method": {"known_error": "This sort of defect wasn't checked systematically, but donors' levels deeper than 0.1 eV were 0.3 eV from measured ones on average, and anion vacancies' 0.5 eV."}}, "run_times": {"this_property": ["Our DFT code, r²SCAN single point (20 atoms, 49 k-points): 8 s on 4 vCPUs (AMD EPYC).", "Our DFT code, HSE06 single point (20 atoms, 25 k-points): 23 s on 16 vCPUs (AMD EPYC).", "Our DFT code, r²SCAN single point with band energies (20 atoms, 100 k-points, bands at 4 k-points): 11 s on 4 vCPUs (AMD EPYC).", "Our DFT code, r²SCAN DFPT Γ-point phonons, permittivity and Born charges with their ground state (20 atoms, 49 k-points, further k-points of its own for the field's response): 29 s on 16 vCPUs (AMD EPYC).", "pydefect, finite-size charge corrections, 9 runs: 2 to 3 s each on 4 vCPUs, summing to 21 s.", "Its runs, timed or not, include those on the perfect crystal, and the semilocal search for the defect's structures."]}}